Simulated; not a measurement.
{"formula": "Mg3(BO3)F3", "space_group": "P6_3/m", "property": "point defect", "of": {"defect": "F vacancy"}, "method": {"name": "HSE06 supercell at one k-point, with the atoms held where r²SCAN left them after a search in PBEsol, and corrected for its size", "program": "VASP 6.6.1, with our DFT code for the band gap and the permittivities, and pydefect 0.10.1 for the correction", "known_error": "Seven anion vacancies' levels were 0.5 eV from measured ones on average."}, "notes": ["Charges from +1 to −1 were calculated, in a supercell of 120 atoms whose images lie 10.8 Å apart. There, at one mean-value k-point, away from Γ, VASP relaxed six defect structures with PBEsol, and then, with r²SCAN, the best at each charge that the defect held. A relaxation stops, often at its first step in the second functional, once it is predicted to gain under 4 meV more in the first or 8 meV in the second, and that gain is counted. One that runs out of steps may have up to 50 meV left. The size correction (after Kumagai and Oba) uses a static permittivity of 5.3 to 5.6 by axis.", "The remaining notes are on the crystal's structure and ground state.", "The gap in r²SCAN is typically 20 to 30% too narrow, by our tests."], "caution": "Some of these results are doubtful; see the notes after them.", "values": {"host_band_gap_eV": 7.59, "stable_charges": [1, 0, -1], "transition_levels": [{"charges": "+1/0", "above_valence_band_eV": 5.16, "below_conduction_band_eV": 2.43}, {"charges": "0/-1", "above_valence_band_eV": 6.42, "below_conduction_band_eV": 1.17}]}, "structure": {"cell": {"a": 8.806, "c": 3.088}, "sites": [["Mg", "6h", 0.367, 0.0299, 0.25], ["B", "2c", "1/3", "2/3", 0.25], ["O", "6h", 0.1545, 0.6042, 0.25], ["F", "6h", 0.3, 0.2101, 0.25]], "relaxed_in": "r²SCAN", "starting_structure": "a calculated one from the Materials Project"}, "ground_state": {"method": "r²SCAN", "program": "our DFT code", "energy_above_hull_meV_per_atom": 0, "magnetic_order": "none"}, "notes_on_the_results": {"notes": ["VASP then ran HSE06 on three of the defect's structures and on the perfect cell, with the atoms held. Those are the states that were stable in r²SCAN or might become so, and the hybrid hasn't tested any other charge. The valence-band top is the perfect cell's highest level, moved by r²SCAN's step from its k-point to the true top, and the gap of 7.6 eV is HSE06's by our DFT code.", "As the Fermi level rises through the gap, the defect's charge goes from +1 to 0, then −1. (+1/0) lies 5.16 eV above the valence-band top and 2.43 eV below the conduction-band bottom. (0/−1) lies 6.42 eV above the valence-band top and 1.17 eV below the conduction-band bottom.", "Counting from the valence-band top, the study from r²SCAN's energies, in the same gap, has (+1/0) at 5.11 eV; (0/−1) at 6.55 eV.", "At a charge of +1, its 3 nearest Mg (at first 1.95 to 1.99 Å away) move about 0.2 Å outwards. At a charge of 0, with one unpaired electron and 58% of the atoms' spin on three Mg and one O, its 3 nearest Mg (at first 1.95 to 1.99 Å away) move by under 0.05 Å on average. At a charge of −1, its 3 nearest Mg (at first 1.95 to 1.99 Å away) move about 0.2 Å inwards.", "In the study in r²SCAN, the last electron at a charge of −1 is bound hardly more deeply, if at all, than one that traps itself in the perfect crystal, which gains 1.31 eV with its self-interaction avoided. So it may belong or pass to the host, and that charge may not be stable. HSE06 often makes so wide a gap too narrow, by a few tenths of an eV or, in the widest, by over 2 eV, so levels may lie further from one edge or both than is given, and one just inside the true gap may be missed."]}, "run_times": {"this_property": ["Our DFT code, r²SCAN single point (20 atoms, 72 k-points): 12 s on 4 vCPUs (Intel Xeon).", "Our DFT code, HSE06 single point with band energies (20 atoms, 54 k-points, bands at 1 k-point): 32 s on 16 vCPUs (AMD EPYC).", "Our DFT code, r²SCAN single point with band energies (20 atoms, 160 k-points, bands at 4 k-points): 13 s on 4 vCPUs (Intel Xeon).", "Our DFT code, r²SCAN DFPT Γ-point phonons, permittivity and Born charges with their ground state (20 atoms, 72 k-points, further k-points of its own for the field's response): 29 s on 16 vCPUs (AMD EPYC).", "pydefect, finite-size charge corrections, 7 runs: 2 to 5 s each on 4 vCPUs, summing to 22 s.", "Its runs, timed or not, include those on the perfect crystal, and the semilocal search for the defect's structures."]}}